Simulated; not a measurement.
{"property": "capture of carriers at a defect's level", "host": "Hf₀.₅Zr₀.₅O₂ in hafnia's polar orthorhombic form, with Hf and Zr in alternate (001) planes", "formula": "HfZrO4", "space_group": "Pc", "defect": "N on a site of O", "symbol": "N_O", "level": "(+7/+6)", "method": "Every value is calculated by DFT, and not measured, in our plane-wave PAW DFT code. Each is under its method's name: the screened hybrid HSE06; DD-r²SCAN, which is r²SCAN with a share of 1/ε∞ = 0.205 of unscreened exact exchange; the middle-range hybrid HISS; or plain r²SCAN, whose gap is too narrow. The cell has 144 sites, on r²SCAN's lattice, with one mean-value k-point and smooth cutoffs centred on 510 eV (HSE06 and HISS) and 540 eV (DD-r²SCAN and r²SCAN). Each charge's start came from a search of many sites, shapes and spins in r²SCAN and HSE06, on an earlier build. HSE06 relaxed those starts. To find two states that a downhill path joins, one charge's structure is then given the other charge and relaxed. Each method relaxed both states at those spins, and followed each along the line through the minima, with closed shells kept unpolarised. Lower electronic states were searched for at both minima's structures, and not at the other points. The points take a looser SCF tolerance than the default, which moved a test's energy by under 0.2 meV. Where the carrier leaves its orbital on the defect, the difference of the two curves is extended as a straight line. Levels have Kumagai and Oba's correction (Phys. Rev. B 89, 195205), and count from that method's own band edges. The ions beyond the cell are added, as a second vibration that a point charge displaces, to the relaxation energies, Huang–Rhys factors, light, barriers and cross-sections. Cross-sections follow Alkauskas, Yan and Van de Walle (Phys. Rev. B 90, 075202), on each method's anharmonic curves. All take HSE06's electron–phonon coupling with the bands within 26 meV of the edge, uncorrected for the cell's charge, and a point charge's Sommerfeld factor at HSE06's harmonic mean mass. That analysis is by our own code. There is no spin–orbit coupling, dispersion term, vibrational entropy or narrowing of the gap by vibrations.", "lab_check": {"result": "This kind missed most of the marks that were set before it was compared with measurements. Only its levels passed. The figures are HSE06's, mostly for Si, Ge and GaN, and no gate oxide or silicon nitride was checked.", "levels": "Passed in HSE06 and DD-r²SCAN, and missed in the other two. 55 of 57 were found, and missed by 0.13 eV on average (10% of the gap), and by up to 0.67. DD-r²SCAN's missed by 0.13, HISS's by 0.18 and r²SCAN's by 0.28. Differences within a host missed by 0.14 eV, which is 90% of their mean size, though those over 0.2 eV had the right sign in 93% of pairs. The only three in oxides (Ga₂O₃ and ZnO) were all about 0.4 eV too shallow (34 to 71% of their depth). HSE06's gaps of GaN and AlN are 8% too narrow, and the other hybrids' 5 to 16% too wide. Oxides' gaps may be further off.", "relaxation_energies": "Missed. 20 were too large by 0.17 eV on average (53% of the measured mean), as an offset and not a factor, and the other hybrids' were larger still. In GaN about 0.07 eV of that comes from how the measured ones are defined. Changes within a host were good to 28%, and those over 0.1 eV had the right sign in 96% of pairs. Ten phonon energies were 37% too low, largely as they leave out the ions beyond the cell.", "light": "Missed. All 16 energies were too low, by 0.45 eV on average (17%; DD-r²SCAN's missed by 12% and HISS's by 11%) and by up to 1.3 in ZnO, though changes over 0.2 eV within a host all had the right sign. Ten widths in GaN were within 11% on average, but their order was unreliable.", "cross_sections": "Missed badly. 30 of 44 got a value. The 16 that release under three times their relaxation energy were off by a median factor of 10, and by up to 10⁵. The other 14 were off by a median factor of about 6,000, and by up to 10¹⁰ or more, nearly all too low, as were all 7 at attractive centres.", "barriers": "Missed. The cross-sections' own had a value for only 11, which missed by 0.02 eV on average, or as much as their size. Of the 16 classical barriers on the curves, 8 were under 0.1 eV, and the rest were 0.12 to 2.3 eV. So a high barrier or a small cross-section here doesn't show that the real capture is slow."}, "known_error": "A random sample, of 69 levels of 25 defects, was repeated in HSE06 in a cell about twice as large, at one k-point. In gaps over 2 eV the levels moved by 0.3% of the gap on average, the relaxation energies by 1.5% of their mean and the barriers by 5% of theirs. In narrower gaps those were 1.3%, 7% and 27%, the last mostly in a few cases. Cross-sections typically moved under twofold, but at worst by over 10⁵ (in Ge). By the later, fuller set of those repeats, about one in nine distances between the minima, and one in seven Huang–Rhys factors, moved by 10% or more. Searching 26 crossings in all coordinates changed their barriers by about 20% of their mean, and lowered 5 by over 0.1 eV. In a small cell, VASP's HSE06 repeated 172 sums of the two relaxation energies to 0.3% of their mean in the wider gaps, and to 0.5% in the narrower. In one more it ended in another electronic state, and was 55% higher. A barrier that rests on an extended curve is rough. Searching 61 defects again, with three times the random moves, found a lower state at 7 of their 183 stable charges (4%).", "definitions": "Q is the mass-weighted distance along the straight line from the higher charge's minimum (x = 0) to the lower's (x = 1). A charge's relaxation energy is its energy at the other's structure above its own minimum. Its phonon energy is from the cell's curvature along Q about that minimum, and its Huang–Rhys factor counts the phonons in its relaxation. A barrier on the curves is the least classical energy at which the two states meet, with the carrier at its band's edge. Tunnelling or a crossing off the line can make a real activation energy far lower, and a repulsive centre's field adds to it. Marcus's is (released − λ)²/4λ, for the mean relaxation energy λ, where the two are within twofold. A capture is inverted if it releases more than the final charge's relaxation energy. Light's energies are vertical ones, between the level and that band's edge. They're given where they lie in the gap and both charges keep the carrier on the defect, and don't show that it glows. A width is at half height, for a Gaussian. It takes one vibration along the line for all those in the cell, and so is narrower than they would give wherever soft and stiff ones both take part. A cross-section is for direct capture by many phonons alone, into one final structure, and is the coefficient over √(3kT/m), with the density-of-states mass. It leaves out capture through excited or hydrogen-like states, other vibrations, Auger capture and light, so a real one can be far larger. The carrier is taken to be in its band, though many oxides trap holes by themselves. A host's atom between the sites, with an empty site beside it, has sometimes just swung aside by about 1 Å, with its bonds whole. A small v is a vacancy.", "notes_with_values_in_HSE06_unless_they_name_another_method": ["In this host HSE06 traps a hole with no defect, about 0.35 eV from its band's edge. So a defect binds one only by as much as its level is deeper than that.", "Some of these results are doubtful; see the notes after them."], "band_gap_eV": {"HSE06": 5.62, "DD-r²SCAN": 6.33, "HISS": 6.49, "r²SCAN": 4.47}, "level_above_valence_band_eV": {"HSE06": 3.77, "DD-r²SCAN": 4.11, "HISS": 4.39, "r²SCAN": 2.94}, "distance_between_the_minima_u½Å": {"HSE06": 2.53, "DD-r²SCAN": 2.56, "HISS": 2.56, "r²SCAN": 2.44}, "longest_move_of_an_atom_Å": {"HSE06": 0.25, "DD-r²SCAN": 0.24, "HISS": 0.24, "r²SCAN": 0.23}, "part_of_each_relaxation_energy_from_ions_beyond_the_cell_eV": 0.29, "states": [{"charge": 7, "net_spin_μB": 0, "structure_in_HSE06": "One O lies between the sites, with 1 N at 1.36 Å, 4 O at 2.18 to 2.78 Å and 2 Zr at 2.22 to 2.25 Å. One N lies between the sites, with 4 O at 1.35 to 1.36 Å, 2 Zr at 2.50 to 2.85 Å and 1 Hf at 2.74 Å. A 4-fold site of O is empty, 1.09 Å from the O and 1.95 Å from the N. A 4-fold site of O is empty, 1.49 Å from the O and 1.86 Å from the N. The two empty sites are 2.56 Å apart. Those two atoms are 1.36 Å apart. Of the host's other atoms, these have drawn together: Zr–O from 3.23 to 2.26 Å, Hf–O from 3.28 to 2.31 Å, Zr–O from 3.23 to 2.16 Å and O–Hf from 3.28 to 2.32 Å. Of the host's other atoms, these have drawn apart: Hf–O from 2.13 to 3.64 Å.", "relaxation_energy_eV": {"HSE06": 1.17, "DD-r²SCAN": 1.23, "HISS": 1.27, "r²SCAN": 1.09}, "phonon_energy_meV": {"HSE06": 34, "DD-r²SCAN": 35, "HISS": 36, "r²SCAN": 34}, "Huang_Rhys_factor": {"HSE06": 29.0, "DD-r²SCAN": 31.0, "HISS": 31.0, "r²SCAN": 27.0}}, {"charge": 6, "net_spin_μB": 1, "structure_in_HSE06": "One O lies between the sites, with 1 N at 1.36 Å, 4 O at 2.19 to 2.81 Å and 2 Zr at 2.24 to 2.26 Å. One N lies between the sites, with 4 O at 1.34 to 1.38 Å, 2 Zr at 2.57 to 2.86 Å and 1 Hf at 2.74 Å. A 4-fold site of O is empty, 1.11 Å from the O and 1.96 Å from the N. A 4-fold site of O is empty, 1.47 Å from the O and 1.87 Å from the N. The two empty sites are 2.56 Å apart. Those two atoms are 1.36 Å apart. Of the host's other atoms, these have drawn together: Zr–O from 3.23 to 2.26 Å, Zr–Hf from 3.72 to 3.00 Å, Hf–O from 3.28 to 2.32 Å, Zr–O from 3.23 to 2.18 Å and O–Hf from 3.28 to 2.33 Å. Of the host's other atoms, these have drawn apart: Hf–O from 2.13 to 3.64 Å.", "relaxation_is_a_rough_one_from_an_extended_curve_in": "HSE06 and r²SCAN", "relaxation_energy_eV": {"HSE06": 1.02, "DD-r²SCAN": 1.06, "HISS": 1.12, "r²SCAN": 0.85}, "phonon_energy_meV": {"HSE06": 33, "DD-r²SCAN": 34, "HISS": 35, "r²SCAN": 32}, "Huang_Rhys_factor": {"HSE06": 25.0, "DD-r²SCAN": 26.0, "HISS": 27.0, "r²SCAN": 21.0}}], "electron_capture": {"reaction": "N_O(+7) + e⁻ → N_O(+6)", "centre": "attractive", "energy_released_eV": {"HSE06": 1.85, "DD-r²SCAN": 2.22, "HISS": 2.1, "r²SCAN": 1.52}, "barrier_rests_on_an_extended_curve_in": "HSE06, DD-r²SCAN, HISS and r²SCAN", "barrier_on_the_curves_eV": {"DD-r²SCAN": "0.3 to 0.5, by where the extension begins"}, "Marcus's_barrier_eV": {"HSE06": 0.13, "DD-r²SCAN": 0.25, "HISS": 0.17, "r²SCAN": 0.08}, "emitted_light_eV": {"DD-r²SCAN": 1.16, "HISS": 0.98}, "its_width_at_0_K_eV": {"DD-r²SCAN": 0.46, "HISS": 0.48}, "absorbed_light_that_frees_the_carrier_eV": {"HSE06": 3.02, "DD-r²SCAN": 3.45, "HISS": 3.37, "r²SCAN": 2.61}, "doubts_on_the_cross_section": "A value over 2.4e-14 cm² passes what s-wave scattering allows at 300 K, so it only shows that the capture is very fast.", "direct_multiphonon_cross_section_at_300_K_cm²": {"HSE06": 1.5e-14, "HISS": 2e-15, "r²SCAN": 3.6e-14}, "its_range_among_the_hybrids_in_decades": 0.9, "in_HSE06": {"coupling_eV_per_u½Å": 0.034, "coupling_taken_at": "N_O(+6)", "Sommerfeld_factor_at_300_K": 65.0, "coefficient_at_300_K_cm³_per_s": 1.3e-07, "cross_section_cm²": {"150 K": 1.2e-14, "450 K": 2.4e-14}, "its_activation_energy_near_300_K_eV": 0.02}}, "hole_capture": {"reaction": "N_O(+6) + h⁺ → N_O(+7)", "centre": "repulsive", "energy_released_eV": {"HSE06": 3.77, "DD-r²SCAN": 4.11, "HISS": 4.39, "r²SCAN": 2.94}, "Marcus's_barrier_eV": {"HSE06": 1.63, "DD-r²SCAN": 1.93, "HISS": 2.13, "r²SCAN": 1.01}, "emitted_light_eV": {"HSE06": 2.59, "DD-r²SCAN": 2.88, "HISS": 3.12, "r²SCAN": 1.86}, "its_width_at_0_K_eV": {"HSE06": 0.55, "DD-r²SCAN": 0.56, "HISS": 0.57, "r²SCAN": 0.54}, "absorbed_light_that_frees_the_carrier_eV": {"DD-r²SCAN": 5.17, "HISS": 5.52}, "doubts_on_the_cross_section": "In HSE06 the capture releases over three times its relaxation energy, where one vibration gives far too little, and other routes usually take over. The coupling along the line is very weak, as it is where symmetry forbids it, so other vibrations, or a band just past the edge, may carry the capture. A point charge overstates the repulsion of so heavy or weakly screened a carrier.", "direct_multiphonon_cross_section_at_300_K_cm²": {"HSE06": "under 1e-24", "DD-r²SCAN": "under 1e-24", "HISS": "under 1e-24", "r²SCAN": "under 1e-24"}, "in_HSE06": {"coupling_eV_per_u½Å": 0.0019, "coupling_taken_at": "N_O(+6)", "Sommerfeld_factor_at_300_K": 4.8e-09}}, "agreement_between_methods": {"the_level_lies": {"in the gap's upper half": "HSE06, DD-r²SCAN, HISS and r²SCAN"}, "the_lower_barrier_on_the_curves_is": {"the electron's": "HSE06, HISS and r²SCAN"}, "the_electron's_capture_is": {"inverted": "HSE06, DD-r²SCAN, HISS and r²SCAN"}, "the_hole's_capture_is": {"inverted": "HSE06, DD-r²SCAN, HISS and r²SCAN"}, "range_of_λ_among_the_hybrids_as_percent_of_its_mean": 9}, "atoms_in_HSE06": {"orbital_that_takes_the_carrier": "By Löwdin's projections at x = 0.5 and one k-point, which can make like atoms differ, it has 45% on Zr1 (mostly d) and 22% on Hf4 (mostly d), and 10% on the half of the atoms that is furthest from the defect.", "bonds_and_near_distances_that_change_most_Å_from_+7_to_+6": ["Hf1–O9 3.220 → 2.932", "Zr1–Hf4 3.19 → 3.00", "Zr1–O3 2.340 → 2.484", "Zr1–O2 2.478 → 2.566", "O10–Hf5 2.161 → 2.090", "Zr1–N1 2.496 → 2.566", "Hf4–O11 2.159 → 2.227"], "columns": "atom | place at x = 0, in Å from the defect's middle | move to x = 1, in Å | moments at x = 0 and 1, in μB | Bader charges likewise", "nearest_atoms": ["O1 | 0.26 -0.12 0.19 | -0.02 -0.03 -0.02 | 0.00 0.01 | -0.79 -0.79", "N1 | -0.82 0.63 -0.17 | -0.03 -0.02 0.00 | 0.00 0.01 | 0.86 0.86", "O2 | -1.71 0.56 0.84 | -0.01 0.00 0.01 | 0.00 0.01 | -0.79 -0.79", "O3 | -1.42 -0.01 -1.20 | -0.05 0.04 -0.01 | 0.00 0.01 | -0.81 -0.81", "O4 | -0.34 1.82 -0.63 | 0.00 -0.01 0.01 | 0.00 0.00 | -0.79 -0.81", "Zr1 | -1.18 -1.80 0.29 | 0.03 -0.09 0.04 | 0.00 0.43 | 2.68 2.35", "Zr2 | 1.86 1.45 0.34 | -0.01 -0.01 0.00 | 0.00 0.00 | 2.72 2.72", "Hf1 | 1.88 -1.33 -2.59 | -0.03 -0.03 0.03 | 0.00 0.00 | 2.77 2.77", "O5 | 0.28 -0.14 3.58 | 0.00 0.00 0.00 | 0.00 0.00 | -1.40 -1.40", "O6 | 0.23 -0.27 -3.65 | -0.01 0.00 0.00 | 0.00 0.00 | -1.39 -1.39", "O7 | 0.52 -2.61 1.54 | 0.08 -0.01 0.02 | 0.00 0.03 | -1.40 -1.41", "Hf2 | 1.78 -1.36 2.67 | 0.02 0.01 0.01 | 0.00 0.01 | 2.79 2.78", "Hf3 | -0.87 1.25 -2.83 | -0.01 -0.01 0.00 | 0.00 0.01 | 2.75 2.74", "O8 | 0.72 2.13 1.91 | 0.00 0.00 0.01 | 0.00 0.00 | -1.37 -1.37", "O9 | -0.28 -3.01 -0.89 | 0.14 0.13 -0.15 | 0.00 0.03 | -1.31 -1.35", "O10 | -2.00 -2.25 2.02 | 0.00 0.07 0.13 | 0.00 0.03 | -1.34 -1.37", "Hf4 | -0.88 -3.98 2.60 | -0.03 0.04 -0.07 | 0.00 0.22 | 2.79 2.65", "Zr3 | -3.87 -3.98 -0.07 | 0.02 0.00 0.00 | 0.00 0.03 | 2.77 2.75", "O11 | 0.35 -5.28 3.81 | -0.01 0.00 -0.02 | 0.00 0.00 | -1.38 -1.38"]}, "curves_in_HSE06": {"columns": "x | Q in u½Å | the cell's energy in eV above its own minimum, of N_O(+7) | of N_O(+6). Brackets mark a point that the curve leaves out, as one charge's electrons are changing their state there or before it, and a dash one that wasn't obtained.", "points": ["-1.68 | -4.26 | 2.607 | –", "-1.24 | -3.14 | 1.404 | –", "-0.82 | -2.07 | 0.602 | –", "-0.40 | -1.00 | 0.141 | (0.979)", "0.00 | 0.00 | 0.000 | (0.686)", "0.25 | 0.63 | 0.056 | 0.423", "0.50 | 1.26 | 0.222 | 0.200", "0.75 | 1.90 | 0.500 | 0.052", "1.00 | 2.53 | 0.888 | 0.000", "1.41 | 3.58 | 1.774 | 0.153", "1.82 | 4.59 | 2.920 | 0.609", "2.23 | 5.63 | 4.377 | 1.405", "2.66 | 6.72 | 6.199 | 2.604"]}, "host_crystal": {"primitive_cell_Å": ["0.0000 5.0511 0.0000", "-0.0077 0.0000 5.0781", "5.2654 0.0000 -0.0080"], "supercell_matrix": [[-2, 1, -1], [1, -2, -1], [-1, -2, 1]], "nearest_image_Å": 12.5, "means_over_directions_in_r²SCAN": {"optical_permittivity": 4.88, "static_permittivity": 23.6, "mean_longitudinal_optical_phonon_meV": 83}, "masses_of_one_band_and_valley_in_HSE06": {"electron": {"density_of_states": 1.8, "harmonic_mean": 1.8}, "hole": {"density_of_states": 2.5, "harmonic_mean": 1.7}}}, "notes_on_the_results": {"notes_with_values_in_HSE06_unless_they_name_another_method": ["In N_O(+7), N has left its site.", "This N_O(+6) lies 2.84 eV above the lowest that was found at that charge, and so is metastable. The level between the two charges' lowest states is at 0.92 eV from the valence band's edge.", "In N_O(+6), N has left its site.", "N_O(+6) is never the lowest charge (a negative U), by at least 0.43 eV: +7 and +5 are equal at 0.49 eV from the valence band's edge.", "In HSE06, DD-r²SCAN, HISS and r²SCAN the charge correction of N_O(+7) is large or fits poorly, so the level is less sure.", "In HSE06, DD-r²SCAN, HISS and r²SCAN the charge correction of N_O(+6) is large or fits poorly, so the level is less sure.", "At charges of +5 and above the search for structures is much less sure in this polar host."]}, "run_times": ["HSE06 relaxation and search for lower electronic states in our DFT code, 4 runs (144 atoms): 27 to 96 s each on one H100.", "HSE06 in our DFT code: both charges' relaxations, the points of both curves, and the searches for lower electronic states (144 atoms): 188 s on one H100.", "HSE06 relaxation of the perfect supercell, and band edges in the primitive cell, in our DFT code (144 atoms): 24 s on one H200.", "HSE06 electron–phonon couplings with the band edges in our DFT code (144 atoms): 143 s on one H100.", "DD-r²SCAN in our DFT code: both charges' relaxations, the points of both curves, and the searches for lower electronic states (144 atoms): 233 s on one H100.", "DD-r²SCAN relaxation of the perfect supercell, and band edges in the primitive cell, in our DFT code (144 atoms): 24 s on one H200.", "HISS in our DFT code: both charges' relaxations, the points of both curves, and the searches for lower electronic states (144 atoms): 242 s on one H100.", "HISS relaxation of the perfect supercell, and band edges in the primitive cell, in our DFT code (144 atoms): 34 s on one H200.", "r²SCAN in our DFT code: both charges' relaxations, the points of both curves, and the searches for lower electronic states (144 atoms): 503 s on 32 vCPUs (AMD EPYC).", "r²SCAN relaxation of the perfect supercell, and band edges in the primitive cell, in our DFT code (144 atoms): 17 s on 32 vCPUs (AMD EPYC)."]}